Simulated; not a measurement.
{"formula": "ZnCo2O4", "space_group": "Fd-3m", "property": "the optical frequencies, with the atoms that move in each", "method": {"name": "lattice dynamics at Γ, starting from the crystal as relaxed in revPBE", "program": "our DFT code", "run_in": "revPBE", "as_run": ["Our DFT code calculated the vibrations at Γ by perturbation theory in revPBE, for the relaxed crystal."], "in_general": "The harmonic frequencies at the zone centre of the primitive cell are calculated in the ground state's own method and magnetic order, for a metal or an insulator. They leave out the longitudinal shift, anharmonicity and the rest of the zone, so they can't show that a crystal is stable. Against 15 or more crystals' measurements, r²SCAN's and HSE06's highest frequency was typically 2 or 3% off, more if soft. Our DFT code gives the force constants, or VASP the forces on displaced atoms, from which our own scripts take them. The scripts impose the crystal's symmetry and the acoustic sum rule, and find the modes."}, "notes": ["Our DFT code calculated the vibrations at Γ by perturbation theory in revPBE, for the relaxed crystal."], "structure": {"origin_choice": 2, "cell": {"a": 8.209}, "sites": [["Zn", "8a", 0.125, 0.125, 0.125], ["Co", "16d", 0.5, 0.5, 0.5], ["O", "32e", 0.2648, 0.2648, 0.2648]], "relaxed_in": "revPBE", "starting_structure": "a calculated one from the Materials Project"}, "values": {"lowest_optical_vibration_at_Γ_in_cm⁻¹": 167, "highest_vibration_at_Γ_without_the_longitudinal_shift_in_cm⁻¹": 659}, "notes_on_the_results": {"notes": ["Optical vibrations at Γ in cm⁻¹, each with the element that has the largest share of its kinetic energy: 167 (×3, 95% Zn), 185 (×3, 66% Zn), 233 (×3, 78% Co), 346 (×2, 99% Co), 364 (×3, 85% Co), 414 (×3, 100% O), 440 (×2, 100% O), 444 (100% Co), 476 (×3, 78% O), 478 (×3, 96% O), 492 (×2, 99% O), 534 (×3, 69% O), 570 (×3, 99% O), 596 (×3, 87% O), 638 (100% O), 659 (100% O). In a polar crystal these are the transverse frequencies.", "Each element's frequency in cm⁻¹, if one of its atoms moved in every primitive cell, all in step, with the other atoms held, as a root mean square over sites and directions: Zn 193, Co 350 and O 499. The root mean square of all the frequencies at Γ, with the three acoustic ones as zero, is 427 cm⁻¹."]}, "run_times": {"this_calculation": ["Our DFT code, revPBE DFPT Γ-point phonons with their ground state (14 atoms, 7×7×7 k-mesh): 35 s on 16 vCPUs (AMD EPYC)."]}}